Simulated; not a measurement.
{"material": "amorphous SiO₂/largely crystalline HfO₂ with an oxide layer of Gd, at 3.6×10¹⁴ cations/cm²", "family": "thinner and thicker dipole layers between amorphous silica and largely crystalline hafnia", "design": {"dopant": "Gd", "codopant": null, "share": 50, "cations": 4}, "added_cations_1e14_per_cm2": {"Gd": 3.63}, "method": "Learned potentials made this structure. NEP89 quenched the two films, and PET-MAD relaxed them, and then, with every mass set to 25 u, melted the middle of the stack at 5000 K, held it at 3200 K for 4.5 ps, cooled it to 1400 K in 9 ps and then to 100 K, and relaxed it. r²SCAN in VASP at 420 eV (PAW, Γ point, dipole correction) then relaxed it for up to 12 steps, towards 0.12 eV/Å. Atoms tagged 0 stayed where the potentials put them, and those tagged 2 moved as one body. A threshold shift is the vacuum step of a blank, which is the same stack with a layer of HfO₂, less this stack's. The learned potential is poor for open 4f shells, so it melted Y in place of Gd, and only the DFT relaxation tells the two apart. There Gd is trivalent, with its 4f electrons held in the core, so their levels are left out of the gap. Our DFT code has no PAW file of Eu, Gd or Yb with 4f in the core, so VASP calculated these cells. The undoped ones are our DFT code's. The blank's layer has as many cations as this one. What HSE06 adds to the blank is taken from a blank with eight. No cell was tested for whether bonds still join the silica to the hafnia.", "check_against_measurements": "At this dose the method failed its check. With La, Al and Y, mean shifts from the blank were 0.165 V off, where predicting no shift gives 0.166, though the three came out in the measured order. From the stack with no layer, which wasn't the check's zero, they were 0.05 V off. The measured values were interpolated or scaled from other doses, and the other elements and quantities are unchecked at this one. Measured with Gd alone, in other stacks: about −0.35 V from a cap of unknown dose, though +0.11 V without the gate's silicon overlayer (Caraveo-Frescas et al., Applied Physics Letters, 2012).", "limits": "There is no silicon channel, gate metal or fixed charge, and the layer was put at the interface by hand. The potentials have no explicit long-range electrostatics. PET-MAD's energies favour large dipoles more than r²SCAN's do, so it probably exaggerates differences between layers. The slab's free faces can set its gap. The melt's height is fixed by an assumed volume for each oxide, which the added thickness mostly repeats.", "note": "This is one small glass. Its step scatters from glass to glass by 0.6 to 1.2 V, depending on the layer, so only the mean of many is a prediction. A state's shares are of its weight inside VASP's PAW spheres, and another division would give other shares.", "zero_of_the_shifts": "The blank only adds HfO₂ to HfO₂, which should shift nothing, yet its vacuum step lies 0.21 ± 0.05 V from that of the stack with no layer, for an unknown cause. So the zero of these shifts is unsure by about that much, and those from the blank were mostly more negative than the measured ones.", "threshold_shift_of_all_cells_V": {"mean": -0.266, "standard_error": 0.08, "cells": 127, "mean_from_the_stack_with_no_layer": -0.051}, "r2SCAN": {"vacuum_step_hafnia_less_silica_eV": -1.136, "slab_gap_eV": 4.552, "highest_filled_state_shares": {"O": 0.95, "Si": 0.0, "Hf": 0.05, "Gd": 0.0}, "lowest_empty_state_shares": {"O": 0.14, "Si": 0.0, "Hf": 0.85, "Gd": 0.0}, "threshold_shift_V": -0.435, "largest_force_left_eV_per_angstrom": 0.188, "dopants": {"Gd": {"effective_coordination_number": 4.37, "oxygen_bond_angstrom": 2.239, "share_of_its_oxygens_on_Si": 0.36, "share_of_its_oxygens_on_Hf": 0.64}}, "Si_O_Si_bridges": 45, "oxygens_on_one_Si": 6, "O_O_bonds": 0}, "structure_from_the_learned_potentials": {"cell_angstrom": [10.5, 10.5, 28.0], "elements": "O O O O O Si Si O O O O O O O Si O O Si O O O Si Si Si Si O O Si O O O Si O Si O O O O O O O Si O O O Si O Si O O Si Si O O Si O Si O O Si Si O O O Si O Si O O Si O Si Hf Hf Hf Hf Hf O O O O Hf O O Hf O Hf Hf Hf O O O O Hf O Hf O O O O O O O O O O O O O O O Hf Hf O Hf O Hf O O O Hf O Hf O O O O Hf O Hf O Hf Hf Hf O O O O O O O O O Hf Gd Gd O O Gd Gd O O O O", "tags": "1110111100111110000111101000101100000110110110000100000100101100011000012121212121222121221112221112222122112112122122121111221111112122122122111111111111", "positions_angstrom": [[3.47, 8.166, 13.756], [2.238, 7.597, 10.452], [2.097, 4.943, 10.158], [6.349, 4.383, 5.824], [6.812, 9.065, 9.189], [3.864, 6.826, 12.978], [1.711, 6.22, 11.123], [4.709, 7.267, 11.633], [3.03, 7.819, 6.176], [0.044, 4.913, 8.554], [0.1, 0.284, 9.952], [8.416, 4.795, 11.308], [7.105, 0.029, 11.276], [6.018, 5.12, 11.544], [1.255, 0.479, 11.043], [4.617, 9.996, 6.344], [5.6, 1.878, 5.83], [1.66, 4.864, 8.611], [2.139, 3.711, 7.578], [2.521, 6.038, 12.498], [7.22, 7.8, 11.488], [7.056, 3.922, 11.177], [2.473, 8.848, 9.491], [7.954, 4.515, 6.088], [6.09, 6.675, 11.042], [3.749, 8.804, 8.525], [10.024, 2.492, 7.51], [2.183, 3.877, 5.957], [6.794, 3.312, 9.682], [4.959, 3.397, 7.903], [1.369, 2.087, 11.081], [9.71, 5.36, 12.148], [3.728, 3.622, 5.527], [8.817, 10.15, 6.224], [9.662, 0.844, 5.492], [1.021, 2.878, 5.362], [1.15, 9.013, 8.523], [6.821, 2.591, 12.124], [6.294, 6.545, 9.424], [2.187, 6.271, 8.015], [0.242, 4.109, 12.129], [6.013, 1.212, 11.676], [5.723, 0.973, 8.303], [9.164, 8.838, 10.094], [2.591, 10.154, 10.511], [6.803, 7.678, 8.375], [1.872, 5.429, 5.549], [10.202, 9.527, 9.007], [5.679, 7.827, 7.206], [1.406, 8.198, 16.91], [5.149, 3.364, 6.276], [10.038, 2.383, 5.882], [9.385, 9.998, 7.725], [8.171, 4.303, 7.703], [5.798, 0.552, 6.721], [4.999, 1.748, 10.489], [9.48, 3.697, 8.452], [8.848, 3.365, 5.342], [0.627, 2.747, 15.076], [4.233, 8.568, 7.011], [7.623, 9.124, 10.595], [9.556, 2.977, 9.941], [7.244, 10.468, 6.341], [8.555, 5.945, 5.572], [9.135, 7.288, 6.291], [9.279, 5.717, 13.632], [5.58, 2.398, 9.075], [8.223, 7.359, 7.65], [0.26, 7.228, 6.468], [1.817, 6.752, 6.504], [8.934, 8.699, 5.489], [10.365, 2.724, 11.38], [1.034, 1.368, 22.222], [5.169, 4.774, 18.583], [3.628, 3.119, 21.137], [0.005, 8.317, 18.461], [8.876, 6.619, 21.114], [3.834, 3.226, 19.072], [2.512, 4.867, 20.841], [6.383, 6.421, 18.645], [7.757, 4.87, 20.829], [2.24, 2.984, 16.192], [4.999, 3.123, 22.61], [7.441, 10.113, 22.647], [6.293, 1.367, 22.233], [2.076, 0.091, 15.233], [3.629, 6.62, 21.134], [5.432, 4.676, 15.264], [8.874, 10.118, 21.113], [2.185, 3.116, 22.658], [9.103, 6.782, 19.029], [1.732, 4.886, 16.72], [3.901, 8.306, 16.971], [6.293, 4.868, 22.23], [10.243, 3.118, 22.589], [1.038, 4.866, 22.224], [5.136, 0.71, 12.969], [6.97, 3.336, 14.844], [6.757, 8.561, 17.374], [5.038, 1.375, 20.652], [5.039, 8.369, 20.65], [7.442, 6.619, 22.645], [2.184, 6.619, 22.651], [6.089, 3.221, 17.884], [7.758, 8.368, 20.826], [10.285, 1.372, 20.632], [9.283, 3.105, 19.018], [1.155, 10.2, 18.471], [10.286, 8.372, 20.634], [9.208, 8.357, 16.876], [4.349, 5.384, 16.836], [6.295, 8.366, 22.229], [7.922, 6.775, 17.351], [7.441, 3.12, 22.647], [1.037, 8.37, 22.221], [3.81, 6.638, 19.012], [3.626, 10.122, 21.133], [4.997, 10.122, 22.605], [7.96, 0.184, 14.936], [2.183, 10.119, 22.654], [2.602, 9.925, 17.078], [6.268, 0.701, 17.07], [4.922, 1.585, 18.408], [9.014, 10.132, 18.918], [10.244, 6.62, 22.588], [4.998, 6.62, 22.61], [4.158, 10.07, 18.896], [5.172, 8.224, 18.525], [1.128, 6.486, 18.727], [2.601, 6.602, 17.325], [4.108, 3.074, 15.233], [0.143, 4.649, 18.448], [8.875, 3.119, 21.114], [10.317, 1.364, 18.519], [2.51, 1.371, 20.839], [10.286, 4.867, 20.636], [3.346, 1.39, 17.167], [2.513, 8.372, 20.841], [5.036, 4.873, 20.651], [9.409, 5.195, 17.026], [10.242, 10.124, 22.587], [7.757, 1.368, 20.836], [9.652, 0.949, 16.697], [8.052, 10.141, 16.878], [10.275, 0.865, 14.332], [6.132, 1.436, 14.93], [0.11, 6.467, 11.35], [7.114, 5.723, 15.859], [3.11, 10.134, 13.364], [8.923, 4.316, 15.132], [1.101, 10.438, 12.576], [9.609, 1.838, 12.499], [1.124, 2.831, 17.994], [4.716, 5.834, 13.908]]}, "structure_after_r2SCAN": {"cell_angstrom": [10.5, 10.5, 28.0], "elements": "O O O O O Si Si O O O O O O O Si O O Si O O O Si Si Si Si O O Si O O O Si O Si O O O O O O O Si O O O Si O Si O O Si Si O O Si O Si O O Si Si O O O Si O Si O O Si O Si Hf Hf Hf Hf Hf O O O O Hf O O Hf O Hf Hf Hf O O O O Hf O Hf O O O O O O O O O O O O O O O Hf Hf O Hf O Hf O O O Hf O Hf O O O O Hf O Hf O Hf Hf Hf O O O O O O O O O Hf Gd Gd O O Gd Gd O O O O", "tags": "1110111100111110000111101000101100000110110110000100000100101100011000012121212121222121221112221112222122112112122122121111221111112122122122111111111111", "positions_angstrom": [[3.409, 8.173, 13.777], [2.34, 7.66, 10.484], [2.154, 4.965, 10.138], [6.349, 4.383, 5.824], [6.824, 9.071, 9.181], [3.925, 6.888, 12.97], [1.813, 6.256, 11.102], [4.729, 7.367, 11.606], [3.03, 7.819, 6.176], [0.044, 4.913, 8.554], [0.1, 0.28, 9.967], [8.441, 4.926, 11.193], [7.212, 0.09, 11.191], [6.044, 5.162, 11.549], [1.308, 0.567, 10.98], [4.617, 9.996, 6.344], [5.6, 1.878, 5.83], [1.66, 4.864, 8.611], [2.139, 3.711, 7.578], [2.623, 6.018, 12.482], [7.238, 7.846, 11.495], [7.104, 4.0, 11.137], [2.482, 8.886, 9.481], [7.954, 4.515, 6.088], [6.104, 6.722, 11.053], [3.749, 8.804, 8.525], [10.024, 2.492, 7.51], [2.183, 3.877, 5.957], [6.795, 3.358, 9.662], [4.959, 3.397, 7.903], [1.384, 2.182, 10.944], [9.745, 5.502, 12.01], [3.728, 3.622, 5.527], [8.817, 10.15, 6.224], [9.662, 0.844, 5.492], [1.021, 2.878, 5.362], [1.15, 9.013, 8.523], [6.93, 2.649, 12.087], [6.306, 6.56, 9.436], [2.187, 6.271, 8.015], [0.246, 4.22, 12.042], [6.14, 1.262, 11.625], [5.723, 0.973, 8.303], [9.184, 8.812, 10.076], [2.629, 10.245, 10.417], [6.803, 7.678, 8.375], [1.872, 5.429, 5.549], [10.202, 9.527, 9.007], [5.679, 7.827, 7.206], [1.834, 8.667, 16.761], [5.149, 3.364, 6.276], [10.038, 2.383, 5.882], [9.385, 9.998, 7.725], [8.171, 4.303, 7.703], [5.798, 0.552, 6.721], [5.053, 1.775, 10.496], [9.48, 3.697, 8.452], [8.848, 3.365, 5.342], [1.025, 3.096, 14.906], [4.233, 8.568, 7.011], [7.659, 9.14, 10.573], [9.514, 2.995, 9.936], [7.244, 10.468, 6.341], [8.555, 5.945, 5.572], [9.135, 7.288, 6.291], [9.374, 5.957, 13.477], [5.6, 2.412, 9.066], [8.223, 7.359, 7.65], [0.26, 7.228, 6.468], [1.817, 6.752, 6.504], [8.934, 8.699, 5.489], [10.401, 2.811, 11.328], [1.506, 1.841, 22.002], [5.582, 5.266, 18.362], [4.101, 3.592, 20.917], [0.428, 8.771, 18.26], [9.349, 7.091, 20.894], [4.297, 3.701, 18.878], [2.985, 5.34, 20.622], [6.815, 6.875, 18.442], [8.23, 5.342, 20.609], [2.627, 3.431, 15.984], [5.472, 3.596, 22.391], [7.914, 10.586, 22.427], [6.766, 1.84, 22.013], [2.452, 0.418, 15.1], [4.102, 7.093, 20.914], [5.838, 4.97, 15.189], [9.347, 10.591, 20.893], [2.658, 3.589, 22.438], [9.537, 7.253, 18.816], [2.133, 5.334, 16.51], [4.329, 8.766, 16.779], [6.766, 5.341, 22.011], [10.716, 3.591, 22.369], [1.511, 5.339, 22.004], [5.329, 0.767, 12.944], [7.334, 3.664, 14.636], [7.176, 8.986, 17.194], [5.511, 1.848, 20.432], [5.512, 8.842, 20.43], [7.915, 7.092, 22.425], [2.657, 7.092, 22.431], [6.348, 3.735, 17.416], [8.231, 8.841, 20.606], [10.758, 1.845, 20.412], [9.728, 3.589, 18.812], [1.542, 10.683, 18.265], [10.759, 8.845, 20.414], [9.632, 8.822, 16.689], [4.713, 5.841, 16.654], [6.768, 8.839, 22.009], [8.353, 7.21, 17.15], [7.914, 3.592, 22.427], [1.51, 8.842, 22.002], [4.245, 7.093, 18.795], [4.1, 10.594, 20.914], [5.47, 10.594, 22.386], [8.305, 0.486, 14.835], [2.656, 10.592, 22.435], [3.026, 10.369, 16.948], [6.672, 1.132, 16.963], [5.298, 2.053, 18.186], [9.447, 10.596, 18.731], [10.717, 7.092, 22.368], [5.47, 7.093, 22.39], [4.57, 10.533, 18.693], [5.594, 8.663, 18.322], [1.566, 6.936, 18.514], [3.012, 7.055, 17.095], [4.484, 3.434, 15.064], [0.591, 5.121, 18.234], [9.348, 3.592, 20.894], [10.734, 1.841, 18.322], [2.983, 1.844, 20.619], [10.759, 5.34, 20.416], [3.73, 1.831, 16.978], [2.986, 8.845, 20.621], [5.509, 5.346, 20.431], [9.853, 5.67, 16.834], [10.714, 10.597, 22.368], [8.23, 1.841, 20.616], [9.932, 1.499, 16.549], [8.425, 10.572, 16.772], [10.586, 1.117, 14.303], [6.455, 1.754, 14.741], [0.209, 6.549, 11.219], [7.486, 6.05, 15.787], [3.311, 10.182, 13.255], [9.305, 4.558, 15.038], [1.258, 10.58, 12.528], [9.717, 1.944, 12.486], [1.544, 3.278, 17.785], [4.96, 6.045, 13.851]]}, "run_times": ["melt and quench of 2 cells with the learned potential PET-MAD, 64 runs (154 atoms): 1,945 to 4,539 s each on 4 vCPUs (AMD EPYC, Intel Xeon).", "r²SCAN relaxation in VASP, 128 runs (154 atoms): 628 to 22,147 s each on 16 vCPUs (AMD EPYC, Intel Xeon).", "HSE06 single point in VASP, 4 runs (154 atoms): 990 to 1,889 s each on 16 vCPUs (AMD EPYC)."]}